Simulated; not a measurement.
{"formula": "Tl6SBr4", "space_group": "P4/mnc", "property": "infrared spectrum", "method": {"name": "r²SCAN+rVV10, from the harmonic vibrations at Γ and the Born charges, with the response to a field in r²SCAN", "program": "dft", "known_error": "In our tests of r²SCAN on 200 measured infrared and Raman lines of 41 crystals, half of the frequencies were within 1.6% and nine in ten within 7%, soft ones worst, but no intensity was compared with a measurement."}, "notes": ["By symmetry, the optical modes are 4A1g + 4B1g + 3B2g + 7Eg, seen in Raman spectra alone; 4A2u + 10Eu, seen in infrared spectra alone; and 4A1u + 5A2g + 3B1u + 2B2u, seen in neither.", "Only a few kinds of bond are examined in naming a mode's motion, so it may also stretch others.", "The lines are at their harmonic, transverse frequencies. Stability away from Γ wasn't calculated. Intensities are areas, averaged over directions and for a mole of the formula as it's written. A relative one has the largest as 100, and is null where symmetry forbids the line. Brackets give the direction of the field that is absorbed. Only the main shares of the kinetic energy are given.", "The values leave out spin–orbit coupling.", "The remaining notes are on the crystal's structure and ground state.", "Without spin–orbit coupling, the gap in r²SCAN+rVV10 of a halide of Tl or Pb is typically about 10% too narrow.", "With spin–orbit coupling a gap in r²SCAN+rVV10 is usually too narrow, so it needn't be nearer the real one than the gap without."], "caution": "Some of these results are doubtful; see the notes after them.", "structure": {"cell": {"a": 8.625, "c": 9.327}, "sites": [["Tl", "4e", 0, 0, 0.3053], ["Tl", "8h", 0.1152, 0.3219, 0], ["S", "2a", 0, 0, 0], ["Br", "8g", 0.1628, 0.6628, 0.25]], "relaxed_in": "r²SCAN+rVV10", "starting_structure": "a calculated one from the Materials Project"}, "values": {"infrared_active_lines": 14, "strongest_line_cm-1": 70, "its_intensity_km_per_mol": 647, "total_intensity_km_per_mol": 2221, "highest_polar_longitudinal_frequency_cm-1": 222, "lines": [{"frequency_cm-1": 16, "symmetry": "Eg", "relative_intensity": null, "raman_active": true, "kinetic_energy": "Tl 75%, Br 25%", "motion": "turns Tl₆S groups"}, {"frequency_cm-1": 24, "symmetry": "Eu (⊥ c)", "relative_intensity": 0, "raman_active": false, "kinetic_energy": "Tl 73%, Br 27%", "motion": "bends Tl₆S groups"}, {"frequency_cm-1": 30, "symmetry": "A1g", "relative_intensity": null, "raman_active": true, "kinetic_energy": "Tl 89%", "motion": "turns Tl₆S groups"}, {"frequency_cm-1": 33, "symmetry": "Eg", "relative_intensity": null, "raman_active": true, "kinetic_energy": "Tl 99%", "motion": "turns Tl₆S groups"}, {"frequency_cm-1": 33, "symmetry": "Eu (⊥ c)", "relative_intensity": 0, "raman_active": false, "kinetic_energy": "Tl 92%", "motion": "shifts Tl₆S groups"}, {"frequency_cm-1": 36, "symmetry": "B2u", "relative_intensity": null, "raman_active": false, "kinetic_energy": "Tl 91%", "motion": "bends Tl₆S groups"}, {"frequency_cm-1": 36, "symmetry": "B1g", "relative_intensity": null, "raman_active": true, "kinetic_energy": "Tl 76%, Br 24%", "motion": "bends Tl₆S groups"}, {"frequency_cm-1": 36, "symmetry": "Eu (⊥ c)", "relative_intensity": 0, "raman_active": false, "kinetic_energy": "Tl 99%", "motion": "bends Tl₆S groups"}, {"frequency_cm-1": 36, "symmetry": "A1u", "relative_intensity": null, "raman_active": false, "kinetic_energy": "Tl 95%", "motion": "shifts Tl₆S groups"}, {"frequency_cm-1": 36, "symmetry": "Eg", "relative_intensity": null, "raman_active": true, "kinetic_energy": "Tl 86%", "motion": "bends Tl₆S groups"}, {"frequency_cm-1": 37, "symmetry": "B1u", "relative_intensity": null, "raman_active": false, "kinetic_energy": "Tl 100%", "motion": "bends Tl₆S groups"}, {"frequency_cm-1": 39, "symmetry": "A2g", "relative_intensity": null, "raman_active": false, "kinetic_energy": "Tl 100%", "motion": "turns Tl₆S groups"}, {"frequency_cm-1": 41, "symmetry": "Eu (⊥ c)", "relative_intensity": 1, "raman_active": false, "kinetic_energy": "Tl 96%", "motion": "bends Tl₆S groups"}, {"frequency_cm-1": 42, "symmetry": "A2u (∥ c)", "relative_intensity": 0, "raman_active": false, "kinetic_energy": "Tl 94%", "motion": "bends Tl₆S groups"}, {"frequency_cm-1": 47, "symmetry": "B2g", "relative_intensity": null, "raman_active": true, "kinetic_energy": "Tl 98%", "motion": "stretches Tl–S antisymmetrically"}, {"frequency_cm-1": 49, "symmetry": "Eg", "relative_intensity": null, "raman_active": true, "kinetic_energy": "Tl 74%, Br 26%", "motion": "bends Tl₆S groups"}, {"frequency_cm-1": 55, "symmetry": "B1g", "relative_intensity": null, "raman_active": true, "kinetic_energy": "Tl 89%", "motion": "stretches Tl–S antisymmetrically"}, {"frequency_cm-1": 56, "symmetry": "Eu (⊥ c)", "relative_intensity": 9, "raman_active": false, "kinetic_energy": "Tl 86%", "motion": "bends Tl₆S groups"}, {"frequency_cm-1": 57, "symmetry": "A2g", "relative_intensity": null, "raman_active": false, "kinetic_energy": "Tl 82%, Br 18%", "motion": "stretches Tl–S antisymmetrically"}, {"frequency_cm-1": 59, "symmetry": "A1g", "relative_intensity": null, "raman_active": true, "kinetic_energy": "Tl 100%", "motion": "stretches Tl–S antisymmetrically"}, {"frequency_cm-1": 60, "symmetry": "B2g", "relative_intensity": null, "raman_active": true, "kinetic_energy": "Tl 93%", "motion": "bends Tl₆S groups"}, {"frequency_cm-1": 61, "symmetry": "A1u", "relative_intensity": null, "raman_active": false, "kinetic_energy": "Tl 97%", "motion": "bends Tl₆S groups"}, {"frequency_cm-1": 63, "symmetry": "Eu (⊥ c)", "relative_intensity": 1, "raman_active": false, "kinetic_energy": "Br 65%, Tl 35%"}, {"frequency_cm-1": 64, "symmetry": "A2u (∥ c)", "relative_intensity": 48, "raman_active": false, "kinetic_energy": "Br 76%, Tl 24%"}, {"frequency_cm-1": 66, "symmetry": "B1g", "relative_intensity": null, "raman_active": true, "kinetic_energy": "Br 67%, Tl 33%"}, {"frequency_cm-1": 67, "symmetry": "Eg", "relative_intensity": null, "raman_active": true, "kinetic_energy": "Br 75%, Tl 25%"}, {"frequency_cm-1": 70, "symmetry": "Eu (⊥ c)", "relative_intensity": 100, "raman_active": false, "kinetic_energy": "Br 67%, Tl 32%"}, {"frequency_cm-1": 71, "symmetry": "Eg", "relative_intensity": null, "raman_active": true, "kinetic_energy": "Br 61%, Tl 39%"}, {"frequency_cm-1": 72, "symmetry": "B2u", "relative_intensity": null, "raman_active": false, "kinetic_energy": "Br 91%"}, {"frequency_cm-1": 77, "symmetry": "A1g", "relative_intensity": null, "raman_active": true, "kinetic_energy": "Br 80%, Tl 20%"}, {"frequency_cm-1": 77, "symmetry": "B1u", "relative_intensity": null, "raman_active": false, "kinetic_energy": "Br 100%"}, {"frequency_cm-1": 77, "symmetry": "A2g", "relative_intensity": null, "raman_active": false, "kinetic_energy": "Tl 92%", "motion": "stretches Tl–S symmetrically"}, {"frequency_cm-1": 84, "symmetry": "Eg", "relative_intensity": null, "raman_active": true, "kinetic_energy": "Br 98%"}, {"frequency_cm-1": 84, "symmetry": "Eu (⊥ c)", "relative_intensity": 10, "raman_active": false, "kinetic_energy": "Br 95%"}, {"frequency_cm-1": 84, "symmetry": "A1g", "relative_intensity": null, "raman_active": true, "kinetic_energy": "Tl 91%", "motion": "stretches Tl–S symmetrically"}, {"frequency_cm-1": 88, "symmetry": "A1u", "relative_intensity": null, "raman_active": false, "kinetic_energy": "Br 96%"}, {"frequency_cm-1": 89, "symmetry": "B1g", "relative_intensity": null, "raman_active": true, "kinetic_energy": "Br 99%"}, {"frequency_cm-1": 91, "symmetry": "B1u", "relative_intensity": null, "raman_active": false, "kinetic_energy": "Br 100%"}, {"frequency_cm-1": 93, "symmetry": "A2u (∥ c)", "relative_intensity": 6, "raman_active": false, "kinetic_energy": "Br 96%"}, {"frequency_cm-1": 101, "symmetry": "A2g", "relative_intensity": null, "raman_active": false, "kinetic_energy": "Br 75%, Tl 25%"}, {"frequency_cm-1": 103, "symmetry": "B2g", "relative_intensity": null, "raman_active": true, "kinetic_energy": "Br 90%"}, {"frequency_cm-1": 106, "symmetry": "A2g", "relative_intensity": null, "raman_active": false, "kinetic_energy": "Br 99%"}, {"frequency_cm-1": 175, "symmetry": "Eu (⊥ c)", "relative_intensity": 56, "raman_active": false, "kinetic_energy": "S 93%", "motion": "stretches Tl–S antisymmetrically"}, {"frequency_cm-1": 176, "symmetry": "Eu (⊥ c)", "relative_intensity": 27, "raman_active": false, "kinetic_energy": "S 96%", "motion": "stretches Tl–S antisymmetrically"}, {"frequency_cm-1": 186, "symmetry": "A2u (∥ c)", "relative_intensity": 86, "raman_active": false, "kinetic_energy": "S 92%", "motion": "stretches Tl–S antisymmetrically"}, {"frequency_cm-1": 187, "symmetry": "A1u", "relative_intensity": null, "raman_active": false, "kinetic_energy": "S 95%", "motion": "stretches Tl–S antisymmetrically"}]}, "ground_state": {"method": "r²SCAN+rVV10", "program": "dft", "energy_above_hull_meV_per_atom": 0, "magnetic_order": "none"}, "notes_on_the_results": {"notes": ["The second strongest line, at 186 cm⁻¹, is 86% as strong as the strongest, so a small error could make them change places.", "The Born charges, as means over directions and each element's atoms, are 1.99 for Tl, −3.62 for S and −2.08 for Br. A line's dipole needn't follow from the mean Born charges, since their principal values run from −2.61 to −1.80 for Br.", "The lowest vibration at Γ, at 16 cm⁻¹, is too near zero to tell whether the crystal would distort."]}, "run_times": {"this_property": ["r²SCAN+rVV10 finite-difference Γ-point phonons with their ground state (22 atoms, 36 k-points): 2.0 min on 16 vCPUs (AMD EPYC).", "r²SCAN DFPT permittivity and Born charges with their ground state (22 atoms, 36 k-points, 5×5×5 k-mesh for the density and further k-points of its own for the field's response): 1.9 min on 16 vCPUs (AMD EPYC).", "Together these used 62 vCPU-minutes."]}}